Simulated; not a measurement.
{"material": "amorphous SiO₂/largely crystalline HfO₂ with an oxide layer of 50% Lu and 50% Nd", "family": "dipole layers between amorphous silica and largely crystalline hafnia", "design": {"dopant": "Lu", "codopant": "Nd", "share": 50}, "added_cations_1e14_per_cm2": {"Lu": 3.63, "Nd": 3.63}, "method": "Learned potentials made this structure. NEP89 quenched the two films, and PET-MAD relaxed them, and then, with every mass set to 25 u, melted the middle of the stack at 5000 K, held it at 3200 K for 4.5 ps, cooled it to 1400 K in 9 ps and then to 100 K, and relaxed it. r²SCAN in our DFT code at 500 eV (PAW, Γ point, dipole correction) then relaxed it for up to 12 steps, towards 0.12 eV/Å. Atoms tagged 0 stayed where the potentials put them, and those tagged 2 moved as one body. The undoped stacks' and crystalline oxides' values were calculated beforehand in our DFT code, with the same PAW files. A threshold shift is the vacuum step of a blank, which is the same stack with a layer of HfO₂, less this stack's. The learned potential is poor for open 4f shells, so it melted La in place of Nd, and only the DFT relaxation tells the two apart. There Nd is trivalent, with its 4f electrons held in the core, so their levels are left out of the gap.", "check_against_measurements": "This method missed its check: for six elements, differences between mean shifts were 0.32 V off, where 0.25 was allowed and predicting no change gives 0.44. That supports a large change's direction, and not its size. The other quantities are unchecked. No measured shift was compared for Lu. No measured shift was compared for Nd.", "limits": "There is no silicon channel, gate metal or fixed charge, and the layer was put at the interface by hand. The potentials have no explicit long-range electrostatics. PET-MAD's energies favour large dipoles more than r²SCAN's do, so it probably exaggerates differences between layers. The slab's free faces can set its gap. The melt's height is fixed by an assumed volume for each oxide, which the added thickness mostly repeats.", "note": "This is one small glass. Its step scatters from glass to glass by 0.6 to 1.2 V, depending on the layer, so only the mean of many is a prediction. A state's shares are as our DFT code divides it among the atoms, and another division would give other shares.", "caution": "Some of these results are doubtful; see the notes after them.", "zero_of_the_shifts": "The blank only adds HfO₂ to HfO₂, which should shift nothing, yet its vacuum step lies 0.26 ± 0.05 V from that of the stack with no layer, for an unknown cause. So the zero of these shifts is unsure by about that much, and those from the blank were mostly more negative than the measured ones.", "threshold_shift_of_all_cells_V": {"mean": -0.295, "standard_error": 0.064, "cells": 128, "mean_from_the_stack_with_no_layer": -0.03}, "r2SCAN": {"vacuum_step_hafnia_less_silica_eV": -1.844, "slab_gap_eV": 3.841, "highest_filled_state_shares": {"O": 0.9, "Si": 0.02, "Hf": 0.01, "Nd": 0.01, "Lu": 0.06}, "lowest_empty_state_shares": {"O": 0.39, "Si": 0.0, "Hf": 0.6, "Nd": 0.0, "Lu": 0.0}, "threshold_shift_V": 0.274, "largest_force_left_eV_per_angstrom": 0.07, "dopants": {"Lu": {"effective_coordination_number": 4.81, "oxygen_bond_angstrom": 2.198, "share_of_its_oxygens_on_Si": 0.47, "share_of_its_oxygens_on_Hf": 0.37}, "Nd": {"effective_coordination_number": 5.19, "oxygen_bond_angstrom": 2.382, "share_of_its_oxygens_on_Si": 0.3, "share_of_its_oxygens_on_Hf": 0.55}}, "Si_O_Si_bridges": 43, "oxygens_on_one_Si": 10, "O_O_bonds": 0}, "structure_from_the_learned_potentials": {"cell_angstrom": [10.5, 10.5, 29.0], "elements": "O Si Si O O Si Si O O Si O O O O O O Si Si O O O O O Si O O O O O Si O O Si Si Si O O O O O Si O Si O O Si O Si O O O O O O Si Si Si O Si O Si O O O O O Si Si Si O O O O O O O Hf O O Hf Hf O Hf O Hf O O Hf O O O Hf O O Hf O Hf O O Hf O O O O Hf O O O Hf Hf O O O Hf O Hf O Hf O O O Hf O Hf O Hf O O O Hf O O Hf O O Hf O Hf O O O Hf O O O O Nd O Lu O O O Lu Nd Lu O O Lu O Nd O Nd O O", "tags": "01110110100100100000110011110000010110001101001101000110001101001101100012212112121121211212222111121122221221122221211121122112121112212211212211111111111111111111", "positions_angstrom": [[3.617, 1.126, 7.405], [10.01, 3.075, 10.907], [3.541, 0.293, 10.951], [7.862, 0.778, 10.196], [2.63, 7.328, 5.578], [6.783, 6.236, 11.888], [0.137, 3.814, 13.782], [6.095, 4.151, 5.815], [9.219, 1.374, 17.999], [1.507, 3.139, 6.201], [9.418, 0.23, 6.032], [2.127, 6.328, 11.903], [2.141, 4.634, 5.962], [0.182, 6.115, 6.024], [6.081, 2.789, 10.222], [10.441, 2.784, 5.868], [6.279, 2.517, 6.005], [1.749, 6.162, 6.354], [7.219, 9.412, 6.884], [8.988, 1.961, 7.955], [3.848, 5.606, 13.843], [8.427, 3.13, 11.165], [2.459, 2.173, 5.304], [8.832, 9.543, 6.984], [6.933, 1.735, 12.666], [5.549, 7.116, 11.206], [1.768, 8.106, 10.002], [6.281, 4.796, 12.428], [9.32, 8.074, 6.588], [2.61, 7.685, 8.674], [4.846, 8.746, 6.345], [6.202, 2.205, 7.604], [6.778, 5.261, 6.806], [1.867, 9.677, 13.299], [9.443, 6.507, 6.96], [4.104, 9.294, 10.379], [4.652, 1.034, 11.798], [1.699, 2.822, 7.796], [9.465, 6.393, 8.591], [7.808, 2.2, 5.554], [1.156, 7.468, 11.35], [7.354, 7.052, 13.179], [3.26, 8.761, 6.121], [10.238, 4.495, 10.153], [5.09, 1.649, 5.289], [9.194, 1.832, 6.33], [2.979, 1.352, 9.792], [2.671, 5.137, 12.843], [9.324, 9.931, 8.483], [7.884, 5.957, 10.691], [3.969, 6.852, 8.987], [2.619, 8.9, 7.599], [6.53, 4.688, 8.305], [0.883, 8.505, 12.576], [7.286, 2.005, 11.108], [3.077, 2.262, 8.432], [6.088, 8.315, 7.251], [6.265, 6.781, 6.761], [9.387, 5.896, 10.117], [10.303, 1.67, 10.103], [3.602, 1.123, 5.774], [2.666, 2.837, 16.225], [8.343, 5.433, 6.461], [1.749, 6.509, 7.962], [2.293, 10.486, 11.956], [10.157, 6.953, 11.082], [5.746, 3.326, 8.682], [9.155, 0.914, 9.189], [4.897, 7.906, 9.972], [5.972, 8.356, 8.884], [3.092, 10.142, 5.271], [4.138, 3.494, 8.532], [9.428, 9.513, 19.204], [0.182, 7.902, 21.705], [0.231, 9.654, 23.66], [8.803, 3.982, 18.939], [1.597, 9.652, 22.185], [3.07, 3.882, 11.97], [0.235, 3.078, 12.345], [6.845, 2.645, 22.204], [0.085, 7.954, 19.639], [5.434, 0.9, 21.715], [3.829, 4.453, 15.608], [9.59, 5.029, 14.013], [9.437, 4.396, 23.296], [9.356, 6.435, 19.367], [8.289, 9.65, 23.725], [7.708, 5.859, 18.307], [7.463, 2.686, 16.037], [7.957, 4.395, 21.917], [1.551, 4.664, 14.005], [6.845, 6.146, 22.203], [3.032, 9.65, 23.72], [8.291, 6.149, 23.725], [1.596, 2.651, 22.183], [1.347, 7.982, 18.083], [5.362, 7.895, 19.567], [8.608, 5.644, 16.575], [3.787, 0.775, 18.032], [6.849, 9.647, 22.199], [1.373, 9.726, 20.054], [3.625, 4.382, 17.992], [5.475, 2.645, 23.676], [5.43, 4.395, 21.717], [1.595, 6.152, 22.185], [2.711, 7.902, 21.901], [4.009, 2.601, 19.755], [7.96, 7.897, 21.912], [9.435, 7.898, 23.295], [2.627, 6.259, 18.167], [1.38, 6.184, 20.067], [5.431, 7.891, 21.717], [8.29, 2.645, 23.729], [9.438, 0.899, 23.294], [5.476, 6.144, 23.676], [2.725, 9.593, 18.436], [0.18, 4.401, 21.704], [5.253, 0.84, 19.612], [5.43, 5.642, 15.914], [6.579, 2.556, 20.035], [0.233, 2.651, 23.661], [2.664, 2.47, 18.117], [8.61, 0.112, 15.286], [4.178, 4.399, 23.298], [5.475, 9.648, 23.666], [0.056, 4.594, 19.53], [6.427, 0.943, 17.968], [2.714, 0.9, 21.899], [1.047, 2.685, 19.69], [4.179, 7.898, 23.298], [2.609, 6.147, 16.159], [4.089, 6.226, 19.656], [10.481, 0.754, 19.43], [2.71, 4.404, 21.901], [0.231, 6.149, 23.662], [7.559, 2.616, 18.027], [0.185, 0.905, 21.703], [4.18, 0.898, 23.296], [3.932, 8.064, 17.787], [0.903, 5.009, 17.8], [7.962, 0.898, 21.909], [5.057, 4.375, 19.623], [3.033, 2.651, 23.712], [3.033, 6.152, 23.717], [10.436, 2.825, 15.009], [6.546, 9.63, 20.03], [4.596, 7.824, 15.278], [0.756, 10.403, 14.224], [4.903, 3.065, 12.404], [5.095, 3.055, 14.565], [3.051, 9.006, 14.133], [6.568, 6.097, 20.117], [0.138, 5.924, 15.825], [9.134, 8.76, 13.763], [10.476, 0.994, 15.838], [4.047, 9.552, 19.904], [6.356, 4.334, 18.098], [6.564, 1.197, 14.793], [6.064, 9.713, 15.528], [7.7, 9.628, 17.322], [9.934, 7.84, 15.447], [7.246, 4.764, 14.739], [1.252, 0.653, 17.831], [6.702, 7.613, 18.012]]}, "structure_after_r2SCAN": {"cell_angstrom": [10.5, 10.5, 29.0], "elements": "O Si Si O O Si Si O O Si O O O O O O Si Si O O O O O Si O O O O O Si O O Si Si Si O O O O O Si O Si O O Si O Si O O O O O O Si Si Si O Si O Si O O O O O Si Si Si O O O O O O O Hf O O Hf Hf O Hf O Hf O O Hf O O O Hf O O Hf O Hf O O Hf O O O O Hf O O O Hf Hf O O O Hf O Hf O Hf O O O Hf O Hf O Hf O O O Hf O O Hf O O Hf O Hf O O O Hf O O O O Nd O Lu O O O Lu Nd Lu O O Lu O Nd O Nd O O", "tags": "01110110100100100000110011110000010110001101001101000110001101001101100012212112121121211212222111121122221221122221211121122112121112212211212211111111111111111111", "positions_angstrom": [[3.617, 1.126, 7.405], [10.045, 3.035, 10.768], [3.528, 0.27, 10.948], [7.863, 0.757, 10.144], [2.63, 7.328, 5.578], [6.8, 6.224, 11.782], [0.106, 3.864, 13.518], [6.095, 4.151, 5.815], [9.215, 1.203, 17.54], [1.507, 3.139, 6.201], [9.418, 0.23, 6.032], [2.248, 6.358, 11.627], [2.141, 4.634, 5.962], [0.182, 6.115, 6.024], [6.05, 2.751, 10.193], [10.441, 2.784, 5.868], [6.279, 2.517, 6.005], [1.749, 6.162, 6.354], [7.219, 9.412, 6.884], [8.988, 1.961, 7.955], [3.926, 5.341, 13.423], [8.448, 3.146, 10.916], [2.459, 2.173, 5.304], [8.832, 9.543, 6.984], [6.983, 1.786, 12.547], [5.539, 7.102, 11.178], [1.71, 8.19, 9.935], [6.329, 4.756, 12.25], [9.32, 8.074, 6.588], [2.61, 7.685, 8.674], [4.846, 8.746, 6.345], [6.202, 2.205, 7.604], [6.778, 5.261, 6.806], [1.853, 9.627, 13.245], [9.443, 6.507, 6.96], [4.105, 9.278, 10.387], [4.616, 0.985, 11.858], [1.699, 2.822, 7.796], [9.465, 6.393, 8.591], [7.808, 2.2, 5.554], [1.164, 7.471, 11.264], [7.349, 7.058, 13.065], [3.26, 8.761, 6.121], [10.317, 4.5, 10.122], [5.09, 1.649, 5.289], [9.194, 1.832, 6.33], [3.015, 1.34, 9.787], [2.655, 5.048, 12.472], [9.324, 9.931, 8.483], [7.897, 5.973, 10.6], [3.969, 6.852, 8.987], [2.619, 8.9, 7.599], [6.53, 4.688, 8.305], [0.885, 8.403, 12.574], [7.316, 2.02, 11.009], [3.077, 2.262, 8.432], [6.088, 8.315, 7.251], [6.265, 6.781, 6.761], [9.416, 5.874, 10.094], [10.357, 1.61, 10.023], [3.602, 1.123, 5.774], [2.702, 2.72, 15.717], [8.343, 5.433, 6.461], [1.749, 6.509, 7.962], [2.248, 10.421, 11.887], [10.163, 6.938, 11.064], [5.746, 3.326, 8.682], [9.165, 0.896, 9.158], [4.889, 7.905, 9.956], [5.972, 8.356, 8.884], [3.092, 10.142, 5.271], [4.138, 3.494, 8.532], [9.437, 9.368, 18.701], [0.17, 7.754, 21.142], [0.219, 9.505, 23.096], [8.791, 3.818, 18.484], [1.585, 9.504, 21.622], [2.986, 3.793, 11.567], [0.188, 2.906, 12.23], [6.834, 2.497, 21.64], [0.086, 7.806, 19.076], [5.423, 0.752, 21.152], [3.907, 4.352, 15.257], [9.539, 5.079, 13.583], [9.426, 4.248, 22.732], [9.354, 6.292, 18.814], [8.278, 9.501, 23.162], [7.68, 5.702, 17.802], [7.623, 2.52, 15.587], [7.945, 4.247, 21.353], [1.498, 4.73, 13.611], [6.834, 5.998, 21.64], [3.021, 9.502, 23.156], [8.28, 6.001, 23.162], [1.585, 2.503, 21.619], [1.35, 7.832, 17.522], [5.357, 7.762, 19.001], [8.631, 5.386, 16.138], [3.803, 0.624, 17.436], [6.837, 9.499, 21.635], [1.396, 9.57, 19.487], [3.607, 4.249, 17.51], [5.464, 2.497, 23.112], [5.418, 4.246, 21.154], [1.584, 6.004, 21.621], [2.7, 7.754, 21.338], [4.016, 2.428, 19.194], [7.948, 7.749, 21.348], [9.424, 7.75, 22.732], [2.639, 6.139, 17.666], [1.379, 6.048, 19.526], [5.42, 7.742, 21.153], [8.278, 2.497, 23.165], [9.426, 0.75, 22.73], [5.465, 5.995, 23.112], [2.733, 9.458, 17.829], [0.168, 4.252, 21.14], [5.259, 0.677, 19.02], [5.529, 5.539, 15.51], [6.577, 2.368, 19.496], [0.221, 2.503, 23.097], [2.657, 2.299, 17.576], [8.52, 0.037, 14.814], [4.167, 4.251, 22.734], [5.463, 9.499, 23.103], [0.051, 4.447, 18.987], [6.435, 0.778, 17.355], [2.702, 0.751, 21.336], [1.054, 2.55, 19.175], [4.167, 7.75, 22.734], [2.699, 6.054, 15.689], [4.095, 6.093, 19.143], [10.512, 0.594, 18.934], [2.698, 4.256, 21.338], [0.22, 6.001, 23.098], [7.574, 2.451, 17.56], [0.173, 0.757, 21.14], [4.168, 0.75, 22.732], [3.974, 7.917, 17.267], [0.902, 4.899, 17.276], [7.951, 0.749, 21.345], [5.038, 4.224, 19.082], [3.022, 2.502, 23.148], [3.021, 6.004, 23.153], [10.431, 3.04, 14.864], [6.549, 9.488, 19.466], [4.731, 7.664, 14.866], [0.71, 10.366, 14.097], [4.851, 3.087, 12.212], [5.175, 2.955, 14.343], [3.042, 8.982, 14.08], [6.554, 5.938, 19.573], [0.059, 5.938, 15.47], [9.084, 8.668, 13.541], [10.272, 1.106, 15.484], [4.035, 9.423, 19.323], [6.344, 4.146, 17.577], [6.471, 1.015, 14.528], [6.138, 9.428, 15.115], [7.8, 9.404, 16.837], [9.606, 7.852, 15.449], [7.29, 4.516, 14.413], [1.248, 0.559, 17.316], [6.73, 7.471, 17.491]]}, "notes_on_the_results": {"known_limit": "Where our DFT code holds a lanthanide's 4f shell in the core, it uses pslibrary's PAW files with an added f projector. That projector was set by agreement with VASP, so a repeat in VASP isn't wholly independent. "}, "run_times": ["melt and quench of 2 cells with the learned potential PET-MAD, 64 runs (164 atoms): 2,451 to 6,297 s each on 4 vCPUs (AMD EPYC, Intel Xeon).", "r²SCAN relaxation in our DFT code, 128 runs (164 atoms): 128 to 1,250 s each on 16 vCPUs (AMD EPYC, Intel Xeon).", "HSE06 single point in our DFT code, 4 runs (164 atoms): 422 to 1,020 s each on 16 vCPUs (AMD EPYC, Intel Xeon)."]}